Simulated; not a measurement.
{"step": "Ni(dmap)2* + H* → Ni(dmap)* + Hdmap*", "abbreviations": {"Hdmap": "1-dimethylamino-2-propanol, C5H13NO", "dmap": "1-dimethylamino-2-propoxide, C5H12NO"}, "face": "NiSi(111)", "about": "Part of a network of reactions for the thermal atomic layer deposition of NiSi on itself. The slab was cut from the crystal at rev-vdW-DF2's lattice (a = 5.156, b = 3.364, c = 5.600 Å), and is 8.2 Å thick, with its lowest 57% of atoms held and Ni and Si outermost. In rev-vdW-DF2 it had the lowest surface energy, by only 1 to 3%, of 39 endings of 9 low-index faces that aren't polar, each in its smallest cell, at chemical potentials midway between those of the film's equilibria with its two neighbouring solids. In rev-vdW-DF2's tests of this slab with Cl, CO and an adatom, a finer k-mesh than the energies' moved an energy of adsorption by up to 0.01 eV (0.8%), a wider cell (where the site was the same) by 0.009 eV (0.7%), and more held layers by 0.03 eV (2.3%), where the percentages are of those energies' mean size.", "method": "Plane-wave PAW DFT in our DFT code. rev-vdW-DF2 made the structures and vibrations, from starts that learned potentials proposed, and r²SCAN+rVV10, optB88-vdW and RPBE are single points on those structures. optB88-vdW is close kin to rev-vdW-DF2, so their agreement shows little, and RPBE has no dispersion, so it binds large fragments too weakly. A star marks what is adsorbed. Each fragment is alone in its cell on a clean face, where a film that grows is crowded and rough. Energies are electronic, with no zero-point energy unless they say so. The slab is Ni56Si64, with its lowest 68 atoms held, in a cell of 1.54 nm² by 27.5 Å, with a dipole correction. Its k-mesh is 2×2 shifted for structures and 3×3 shifted for energies, which are extrapolated from a Gaussian smearing of 0.2 eV. Each energy had a search for lower electronic states. rev-vdW-DF2's also tested for a magnet, and the other methods have spin only where it found one. Wavenumbers are with the slab held still, so by the reduced mass the stretch of a bond to one of its atoms is too low, by up to about half where that atom is much the lighter. Reactants and products are each at their lowest found, and apart, from runs that aren't among those timed here. For a metal complex that any cycle doses, a whole silane, H2, O2, O3 and N2O, that is only among the forms in which it lands from the gas. Atoms count as bonded within 1.22 times the sum of their covalent radii plus 0.1 Å, and hollows of different stacking aren't told apart.", "search": "The learned potential PET-MAD began 64 scans, and refined the lowest. Another learned potential climbed from 32 copies of the lowest tops. A second search began from a low pose of Ni(dmap)2* that DFT had relaxed. DFT tried 1 of the lowest paths, and a lower one may exist. Moves between sites and conformers are taken to be faster than the step. One calculator jumped between all these structures, which is the likely cause of any warning on its trajectory's energy.", "known_errors": ["Against 15 barriers of small molecules on Ru, Rh, Ir and NiAl, derived from measurements (three are those of functionals that match molecular beams, one of them RPBE), the mean absolute error was 0.41 eV (46% of the mean size) in rev-vdW-DF2, 0.50 (55%) in r²SCAN+rVV10, 0.35 (39%) in optB88-vdW and 0.16 (18%) in RPBE. On average rev-vdW-DF2 put the 7 from the gas 0.56 eV (77%) too low, the 5 splittings on the surface 0.29 eV (31%) too low and the 3 recombinations 0.28 eV (22%) too high. In rev-vdW-DF2, 29 differences between them of over 0.2 eV (0.87 on average) were 58% off, and 86% had the right sign. So rev-vdW-DF2 missed our pass mark (0.2 eV and 25%, with differences under 50% off and 85% right in sign). RPBE met it. Trends between faces are barely tested. No measured case had a halogen, a precursor or a large ligand, or was on Mo or a silicide.", "In all 26 whole reactions that were checked against tabulated enthalpies (of metal halides, carbonyls and RuO₄), all four methods put the way from the gaseous precursor to the film too far uphill, by a mean 1.6 to 1.9 eV a molecule (47% to 57% of the mean size). Their spread doesn't show this error, and how it's shared among the steps is unknown.", "A random 162 steps were searched again on PET-MAD alone, about three times as hard and from another seed. In rev-vdW-DF2 its top was over 0.1 eV lower (about 14% of a typical barrier) in 24, and that much higher in 11. Only 10 of the lower ones were converged saddles that lead to the products, and those were at most 0.5 eV lower.", "As a test of the program alone, VASP made r²SCAN+rVV10 single points on the same structures for 1099 steps of smaller fragments without spin. Its barriers differed from our DFT code's by a mean 0.004 eV (0.6% of their mean size), and by at most 0.03."], "outcome": "The top is a saddle that was converged on DFT's forces, with a negative curvature along its mode. DFT relaxations from its two sides gave the structures before and after it. Those could stop at 0.05 eV/Å, so either may be a shelf and no true minimum. It's the highest point of a path of several stages, not all of which DFT followed.", "reaction_energy_eV": {"rev-vdW-DF2": 0.25, "r²SCAN+rVV10": 0.35, "optB88-vdW": 0.41, "RPBE": 0.18, "range": "0.23 eV, 77% of their mean size (0.16 eV without RPBE)", "signs": "agree"}, "in_rev-vdW-DF2": {"apart": {"Ni(dmap)2*": "Ni to 2 Ni and 3 Si; O to 1 Si (×2)", "H*": "H to 1 Si", "Ni(dmap)*": "Ni to 2 Ni and 3 Si; O to 1 Si", "Hdmap*": "N to 1 Si"}, "along_the_path": {"before": {"eV_against_the_top_on_the_structures_mesh": -0.15, "parting_Ni1–O8_Å": 1.85, "forming_O8–H40_Å": 2.54, "bonded": "Ni to 1 Ni and 1 Si; O to 1 Si; H to 1 Ni and 1 Si"}, "top": {"eV_against_the_top_on_the_structures_mesh": 0.0, "parting_Ni1–O8_Å": 1.89, "forming_O8–H40_Å": 1.53, "bonded": "Ni to 1 Ni and 1 Si; O to 1 Si; H to 1 Ni"}, "after": {"eV_against_the_top_on_the_structures_mesh": -0.54, "parting_Ni1–O8_Å": 2.0, "forming_O8–H40_Å": 1.0, "bonded": "Ni to 1 Ni and 1 Si; O to 1 Si"}}, "at_the_top": {"bonds_to_the_slab_Å": {"Ni1–Si(s)": [2.25], "Ni1–Ni(s)": [2.63], "O27–Si(s)": [1.81], "H40–Ni(s)": [1.65]}, "own_bonds_Å": {"C2–C6": 1.52, "Ni1–O8": 1.89, "C6–O8": 1.43, "C6–C9": 1.53, "C9–N12": 1.48, "N12–C13": 1.47, "N12–C17": 1.47, "C21–C25": 1.51, "Ni1–O27": 2.0, "C25–O27": 1.46, "C25–C28": 1.52, "Ni1–N31": 2.24, "C28–N31": 1.48, "N31–C32": 1.47, "N31–C36": 1.47}, "bader_charge_e": -0.53, "bader_charges_e": {"Ni1": 0.53, "C2": 0.01, "C6": 0.51, "O8": -0.97, "C9": 0.3, "N12": -0.95, "C13": 0.31, "C17": 0.33, "C21": 0.01, "C25": 0.44, "O27": -1.24, "C28": 0.29, "N31": -0.94, "C32": 0.32, "C36": 0.3}, "work_function_eV": {"clean": 4.92, "with_it": 3.38}, "d_band_centre_of_the_bonded_atoms_when_clean_eV": -1.95, "largest_move_of_a_slab_atom_Å": 0.3, "wavenumbers_cm-1": "533i 40 53 63 72 86 98 103 108 128 141 149 161 175 196 198 217 228 233 242 249 257 277 279 322 330 346 350 380 393 405 409 433 448 469 481 508 513 533 591 652 807 825 829 836 887 899 908 911 929 995 1006 1008 1014 1045 1049 1071 1074 1080 1081 1113 1119 1141 1149 1172 1173 1232 1236 1255 1256 1282 1290 1303 1317 1340 1352 1354 1357 1382 1385 1403 1408 1418 1423 1423 1425 1425 1429 1429 1434 1436 1439 1445 1450 1457 1464 2847 2854 2856 2866 2880 2883 2890 2913 2932 2936 2956 2961 2973 2977 2986 2997 3007 3009 3012 3016 3023 3025 3042 3064"}}, "notes": ["Whatever has over nine atoms other than H is in a wider cell than the rest. Each energy is taken against its own cell's clean slab."], "run_times": ["a search for a fragment's poses with the learned potential PET-MAD (159 atoms): 4,550 s on 16 vCPUs (Intel Xeon).", "a search for a step's saddles with the learned potential PET-MAD, 3 runs (160 atoms): 3,630 to 10,763 s each on 16 vCPUs (AMD EPYC, Intel Xeon).", "rev-vdW-DF2 search for a saddle and its ends in our DFT code, with the learned potential PET-MAD choosing the steps, 2 runs (160 atoms): 1,114 to 10,982 s each on 16 vCPUs (AMD EPYC, Intel Xeon).", "rev-vdW-DF2 relaxation of a slab in our DFT code (120 atoms): 55 s on 16 vCPUs (AMD EPYC).", "rev-vdW-DF2 single point on a slab in our DFT code, with a search for lower electronic states, 3 runs (120 to 160 atoms): 36 to 811 s each on 16 vCPUs (AMD EPYC).", "r²SCAN+rVV10 single point on a slab in our DFT code, with a search for lower electronic states, 2 runs (120 to 160 atoms): 214 to 270 s each on 16 vCPUs (AMD EPYC).", "optB88-vdW single point on a slab in our DFT code, with a search for lower electronic states, 2 runs (120 to 160 atoms): 69 to 118 s each on 16 vCPUs (AMD EPYC).", "RPBE single point on a slab in our DFT code, with a search for lower electronic states, 2 runs (120 to 160 atoms): 54 to 136 s each on 16 vCPUs (AMD EPYC, Intel Xeon).", "searches for saddles and their ends with a learned potential, and not DFT (160 atoms): 26 s on one shared H100.", "rev-vdW-DF2 relaxation of a held top in our DFT code, with the learned potential PET-MAD choosing the steps (160 atoms): 187 s on 16 vCPUs (Intel Xeon).", "rev-vdW-DF2 force constants of an adsorbate by finite differences in our DFT code, 7 runs (160 atoms): 862 to 4,397 s each on 16 vCPUs (AMD EPYC, Intel Xeon)."]}